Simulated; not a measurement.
{"formula": "RhPt9Zn2", "space_group": "P4/mmm", "property": "orbital make-up of the electronic states", "method": {"name": "r²SCAN, with Löwdin's projections of the states", "program": "our DFT code", "known_error": "In our tests on 61 crystals, our DFT code and VASP agreed within 0.05 eV on a centre and 1 point on a share nine times in ten, but another choice of orbitals often changes a share by 10 to 60% of itself, and typically moves a centre by 0.1 eV, or by 0.3 for an early metal's d and 0.7 for a metal's p."}, "notes": ["Our DFT code projects the states on free atoms' orbitals, made orthogonal by Löwdin's method, and our own script averages over energy, so counts and shares are approximate.", "A shell's centre is the mean energy of the middle 80% of its filled states, over all its element's atoms, and its marks are the means around their 10% and 90% points. Its count includes its share of the bonds, so a formally empty shell has one too.", "In our tests against measurement (in arXiv:1505.05245 and arXiv:2007.11150), r²SCAN put the d states of Zn and Cd 1.6 to 3.2 eV too high.", "Energies are from the Fermi level, and states are counted down to −12 eV, or −17 for Zn 3d. A shell may have gaps between its marks, so its centre is a mean and needn't be a level. Weight in a distant band can pull a mark far out, and the centre too.", "Densities of states are of both spins, and are converged to about 5%, except beside narrow peaks and in dips. Those at the Fermi level are averaged over about 0.1 eV, so beside a steep edge they take in its tail.", "The rest of the states lies in shells that aren't named, such as most elements' outer s, or in no orbital, as between the atoms. Most metals' empty p shells aren't projected on, so their neighbours' counts and shares take in part of that weight.", "These states are calculated without spin–orbit coupling, which would split Pt 5d.", "The remaining notes are on the crystal's structure and ground state.", "The magnetic orders were compared without spin–orbit coupling, which is strong on Rh, and can change which is lowest.", "r²SCAN can give a metal moments that are too large, or that the real one lacks, and can choose the wrong order."], "caution": "The crystal's structure or ground state is in some doubt; see the notes after the results.", "structure": {"cell": {"a": 3.909, "c": 11.656}, "sites": [["Rh", "1a", 0, 0, 0], ["Pt", "1c", 0.5, 0.5, 0], ["Pt", "2e", 0, 0.5, 0.5], ["Pt", "2h", 0.5, 0.5, 0.3344], ["Pt", "4i", 0, 0.5, 0.168], ["Zn", "2g", 0, 0, 0.3352]], "relaxed_in": "r²SCAN", "starting_structure": "a calculated one from the Alexandria database"}, "values": {"filled_shells": {"Rh 4d": {"electrons_per_atom": 8.2, "centre_eV": -2.82, "lower_mark_eV": -5.8, "upper_mark_eV": -0.5}, "Pt 5d": {"electrons_per_atom": 9.0, "centre_eV": -3.47, "lower_mark_eV": -6.1, "upper_mark_eV": -1.0}, "Zn 3d": {"electrons_per_atom": 10.0, "centre_eV": -7.22, "lower_mark_eV": -7.6, "upper_mark_eV": -5.9}}, "states_at_the_fermi_level_per_eV_per_atom": 0.85, "mean_states_per_eV_per_atom_in_ranges_from_the_fermi_level": {"−1.5 to 0 eV": 1.02, "−0.3 to 0 eV": 0.78, "0 to 0.3 eV": 0.96, "0 to 1.5 eV": 0.49}, "shares_at_the_fermi_level_percent": {"Pt 5d": 79, "Rh 4d": 13, "the rest": 8}, "states_at_the_fermi_level_per_eV_per_atom_of_its_element": {"Rh 4d": 1.34, "Pt 5d": 0.9, "Zn 3d": 0.008}}, "ground_state": {"method": "r²SCAN", "program": "our DFT code", "energy_above_hull_meV_per_atom": 0, "magnetic_order": "antiferromagnetic", "kind_of_order_is_decided_in_this_method": false}, "notes_on_the_results": {"notes": ["Within 1.5 eV of the Fermi level the density of states, per eV and atom and averaged over about 0.1 eV, is highest (1.42) at the lower end of that range. Within 1.5 eV of the Fermi level it is lowest (0.17) at the upper end of that range.", "The remaining notes are on the crystal's structure and ground state.", "The magnetic order is undecided, since the lowest states are too close to rank with confidence."]}, "run_times": {"this_property": ["Our DFT code, r²SCAN single point with density of states (24 atoms, 243 k-points, 867-point k-mesh for the density of states, spin-polarised): 85 s on 16 vCPUs (AMD EPYC)."]}}